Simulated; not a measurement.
{"formula": "NaClO3", "space_group": "P2_13", "property": "the elastic constants, and the bulk, shear and Young's moduli, in a hybrid", "method": {"name": "small strains in a hybrid, starting from the crystal as relaxed in HSEsol", "program": "dft", "run_in": "HSEsol", "as_run": ["The DFT code strained the relaxed crystal in HSEsol. Its stresses are corrected for a coarse k-mesh by runs of r²SCAN."], "in_general": "The crystal is strained slightly along each independent direction, in the hybrid that relaxed it and its own magnetic order. Each cell's atoms are relaxed on a coarse k-mesh, and r²SCAN's change of stress on a fine one corrects for that, except in a magnetic or correlated insulator, or where a strain nearly closes r²SCAN's gap. The moduli are Hill's means at 0 K. The DFT code relaxes the crystal and each strained cell's atoms, and gives the stresses. Our own scripts combine them and fit the constants."}, "notes": ["The DFT code strained the relaxed crystal in HSEsol. Its stresses are corrected for a coarse k-mesh by runs of r²SCAN."], "structure": {"cell": {"a": 6.52}, "sites": [["Na", "4a", 0.0704, 0.0704, 0.0704], ["Cl", "4a", 0.4147, 0.4147, 0.4147], ["O", "12b", -0.0004, 0.1988, 0.4089]], "relaxed_in": "HSEsol", "starting_structure": "a measured one from the Crystallography Open Database"}, "values": {"bulk_modulus_in_GPa": 28, "shear_modulus_in_GPa": 15, "Young's_modulus_in_GPa": 39}, "notes_on_the_results": {"notes": ["Elastic constants in GPa (atoms relaxed under strains of about 1%): C₁₁ = 54.0, C₁₂ = 15.2, C₄₄ = 13.0.", "A polycrystal, by Hill's mean: bulk modulus 28.2 GPa, shear modulus 15.3 GPa, Young's modulus 38.8 GPa, Poisson's ratio 0.27.", "Held at the hybrid's lattice and not its own, and with its atoms relaxed, r²SCAN gives a bulk modulus of 32.1 GPa and a shear modulus of 16.1 GPa."]}, "run_times": {"this_calculation": ["r²SCAN relaxation in a fixed cell for the elastic constants, 3 runs (20 atoms, 5×5×5 k-mesh): from 12 s (5 steps) to 71 s (9 steps) on 16 vCPUs (AMD EPYC), summing to 2.3 min.", "HSEsol relaxation in a fixed cell for the elastic constants, 2 runs (20 atoms, 3×3×3 k-mesh, 5 steps): 3.6 to 5.0 min each on 16 vCPUs.", "r²SCAN single point for the elastic constants, 2 runs (20 atoms, 3×3×3 k-mesh): 6 s each on 4 vCPUs (AMD EPYC).", "r²SCAN single point for the elastic constants, 2 runs (20 atoms, 5×5×5 k-mesh): 6 to 14 s each on 16 vCPUs (AMD EPYC).", "Together these used 3.0 vCPU-hours."]}}